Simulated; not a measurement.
{"formula": "Ru9Zn7Sb8", "space_group": "Fm-3m", "property": "dilute substitutional solute", "of": {"solute": "Sn"}, "method": {"name": "r²SCAN supercell, relaxed in a fixed cell and corrected for its strain", "program": "dft", "known_error": "In pure non-magnetic metals, plain r²SCAN missed 22 measured heats of solution by 0.13 eV on average and up to 0.5, 32 changes of volume by 0.6 Å³ and up to 3.8, with transition metals' the worst, and 18 bindings with a vacancy by 0.07 eV and up to 0.2, and all three heats at saturation were 0.3 to 0.7 eV too high; no compound was checked."}, "notes": ["One atom of Sn took the place of one of Sb or Zn or Ru in a supercell of 96 atoms that repeats every 11.9 Å, and the atoms were relaxed in the fixed cell. Each of six unlike sites was calculated.", "An element's sites are numbered in the order in which the structure lists them.", "The values leave out spin–orbit coupling."], "structure": {"cell": {"a": 11.904}, "sites": [["Ru", "4a", 0, 0, 0], ["Ru", "32f", 0.3765, 0.3765, 0.3765], ["Zn", "4b", 0.5, 0.5, 0.5], ["Zn", "24d", 0, 0.25, 0.25], ["Sb", "8c", 0.25, 0.25, 0.25], ["Sb", "24e", 0.2263, 0, 0]], "relaxed_in": "r²SCAN", "starting_structure": "a measured one from the Crystallography Open Database"}, "values": {"replaces": "Sb", "site": ["Sb", "8c", 0.25, 0.25, 0.25], "heat_of_solution_from_its_element_eV": 0.06, "chemical_potential_of_the_replaced_atom_for_that_heat_from_its_element_eV": -0.47, "replaces_at_saturation": "Zn", "site_at_saturation": ["Zn", "24d", 0, 0.25, 0.25], "heat_of_solution_at_saturation_eV": 0.32, "change_of_volume_Å3_per_solute_atom": 0.9}, "ground_state": {"method": "r²SCAN", "program": "dft", "energy_above_hull_meV_per_atom": 0, "magnetic_order": "none"}, "notes_on_the_results": {"notes": ["Its heat of solution on Sb1 is 0.06 eV, counted from grey Sn (space group Fd-3m). That is for the growth of the host that favours the solute most, with a chemical potential, counted from the element at 0 K, of −0.47 eV for Sb, in equilibrium with elemental Ru and solid RuZn₃ from the Materials Project. The heat would be 0.07 eV on Zn2, 0.09 eV on Sb2, 0.39 eV on Zn1, 0.69 eV on Ru2 and 1.74 eV on Ru1, in the growth that favours each. So those differences needn't be site preferences. The Sn prefers the site of Sb1 to that of Zn2 by 0.06 eV where the host is grown poorest in Sb, the site of Zn2 to that of Sb1 by 0.03 eV where it is poorest in Zn, and the site of Zn2 to that of Sb1 by under 0.01 eV where it is poorest in Ru. At saturation the heat on Zn2 is 0.32 eV, with chemical potentials, counted from the elements at 0 K, of −0.25 eV for Sn and −0.28 eV for Zn, in equilibrium with elemental Ru, solid RuSb₂ from the Materials Project and solid Ru₂Sn₃ from the Materials Project. The higher the heat at saturation, the less dissolves. r²SCAN puts grey tin about 0.1 eV too low beside the metal, which raises a heat that is counted from it.", "With the Sn on Sb1, relaxing moves the nearest atoms: 4 Ru by 0.04 Å outwards; 6 Zn by 0.03 Å inwards. The Sn stays on the site, and as nearest neighbours has 4 Ru at 2.65 Å and 6 Zn at 2.95 Å. By the cell's stress and the host's bulk modulus, each atom of Sn would swell the crystal by 0.9 Å³, or 5% of a mean atom's volume. This state has no moments, and no run started with one on the solute.", "On Zn2 the Sn would change the volume by +7.4 Å³, and has 4 Ru at 2.59 Å and 6 Sb at 3.08 Å. On Sb2 it would change the volume by +0.3 Å³, and has 5 Ru at 2.70 to 2.80 Å and 4 Zn at 2.94 Å. On Zn1 it would change the volume by +9.9 Å³, and has 8 Ru at 2.60 Å. On Ru2 it would change the volume by +14.1 Å³, and has 4 Zn at 2.68 to 2.74 Å, 3 Ru at 2.74 Å and 4 Sb at 2.89 to 3.03 Å.", "No site between the atoms was calculated. Each cell was relaxed again after the Sn had been pushed 0.3 Å off its place, so that no symmetry could hold it. That gained no more than 0.02 eV. A lower form may still have been missed. Zero-point motion and the entropy of vibrations are left out."]}, "run_times": {"this_property": ["Choice of a supercell: 2 s on 16 vCPUs (AMD EPYC).", "r²SCAN single point, 15 runs: from 12 s (24 atoms, 500 k-points) to 5.4 min (96 atoms, 5×5×5 k-mesh) on 16 vCPUs, summing to 34 min.", "r²SCAN relaxation in a fixed cell, 18 runs (96 atoms, 3×3×3 k-mesh): from 38 s (5 steps) to 14 min (6 steps) on 16 vCPUs, summing to 76 min.", "Together these used 29 vCPU-hours.", "Its runs, timed or not, include those on the perfect crystal, but not any shared ones behind its elements' energies and its competing phases."]}}